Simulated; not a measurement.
{"formula": "CH8GaN", "space_group": "C2/c", "property": "spin–orbit splittings at the band edges", "method": {"name": "r²SCAN with spin–orbit coupling", "program": "dft", "known_error": "In our tests on 11 semiconductors with no atom heavier than tellurium, r²SCAN's split-off energies were typically 5% under the measured ones (in Carrier and Wei, arXiv:cond-mat/0403409), while its gaps are usually too narrow, and its spin splittings have had only one test against measurement (Sakano et al., arXiv:1205.3005)."}, "notes": ["The bands, and so the gap, were made self-consistent with spin–orbit coupling, with no atom moved.", "The crystal has an inversion, which with time reversal keeps every level twofold, so no band's spins are split.", "Coordinates of k are in the reciprocal axes of the conventional cell.", "The remaining notes are on the crystal's structure and ground state.", "In a crystal of molecules, the gap in r²SCAN+rVV10 was typically 35 to 45% narrower than by G₀W₀ in our tests."], "values": {"r²SCAN_gap_without_the_coupling_eV": 5.64, "r²SCAN_gap_with_the_coupling_eV": 5.63, "valence_top_at": "near k = (0, 0.08, 0)", "conduction_bottom_at": "Γ", "valence_spin_splitting_meV": 0, "valence_spin_splitting_coefficient_α_eV_Å": 0, "conduction_spin_splitting_meV": 0, "conduction_spin_splitting_coefficient_α_eV_Å": 0}, "structure": {"cell": {"a": 18.355, "b": 4.831, "c": 12.082, "beta": 129.73}, "sites": [["N", "8f", 0.1115, 0.1419, 0.1913], ["H", "8f", 0.0471, 0.0478, 0.1376], ["H", "8f", 0.052, 0.1779, 0.9072], ["H", "8f", 0.0777, 0.4832, 0.2588], ["H", "8f", 0.0881, 0.3538, 0.5489], ["H", "8f", 0.126, 0.1962, 0.3793], ["H", "8f", 0.1603, -0.0147, 0.2369], ["H", "8f", 0.2002, 0.4093, 0.3677], ["H", "8f", 0.2274, 0.3096, 0.1253], ["Ga", "8f", 0.1198, 0.3442, 0.0517], ["C", "8f", 0.13, 0.3174, 0.3071]], "relaxed_in": "r²SCAN+rVV10", "starting_structure": "a measured one from the Crystallography Open Database"}, "ground_state": {"method": "r²SCAN+rVV10", "program": "dft", "energy_above_hull_meV_per_atom": 110, "magnetic_order": "none"}, "notes_on_the_results": {"notes": ["Without the coupling, neither edge is a threefold level that lies clear of the other bands, so no split-off energy is given.", "The remaining notes are on the crystal's structure and ground state.", "Its volume ends 7% smaller than in the measured structure from which it began. The calculation leaves out thermal and zero-point expansion."]}, "run_times": {"this_property": ["r²SCAN single point (44 atoms, 24 k-points): 11 s on 4 vCPUs (AMD EPYC).", "r²SCAN single point (44 atoms, 96 k-points): 10 s on 16 vCPUs (AMD EPYC).", "r²SCAN single point with band energies, 2 runs (44 atoms, 24 k-points): 7 s (bands at 74 k-points) and 7 s (bands at 5 k-points) on 16 vCPUs (AMD EPYC).", "r²SCAN+SOC single point with band energies (44 atoms, 24 k-points, with a search for the band edges over many further k-points): 16 s on 16 vCPUs (AMD EPYC).", "Together these used 11 vCPU-minutes."]}}